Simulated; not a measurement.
{"formula": "Mg(VO)4(PO4)4", "space_group": "P1", "property": "electric field gradients and quadrupole couplings", "method": {"name": "r²SCAN+U (U = 1 eV on V)", "program": "dft", "known_error": "In our tests on 74 crystals, none a known magnet or with a U, 83 quadrupole couplings lay typically 10% from the measured ones, but small ones can be far off, and in four salts with nearly degenerate d orbitals Fe's Mössbauer splittings were mostly 1.6 to 3 times too large."}, "notes": ["The gradients are for atoms at rest. Vzz is the tensor's principal value of largest size. A coupling is the size of eQVzz/h, for the isotope's tabulated quadrupole moment Q (Stone, IAEA, INDC(NDS)-0833, 2021). A site's number counts its element's sites in the structure's order.", "The gradients are those of the magnetic state, whose order, uneven filling of the orbitals or slight distortion can give a site a gradient or an asymmetry that the structure's symmetry forbids. Where it makes a site's atoms differ, the largest is given. An NQR line leaves out the hyperfine field of that order, which would split it.", "The remaining notes are on the crystal's structure and ground state.", "r²SCAN+U can choose the wrong magnetic order, or give one to a crystal that really has none.", "A U can give moments to a compound with one d electron that really has none, as it does the metal SrVO₃, and VO₂, whose ions really pair."], "caution": "Some of these results are doubtful; see the notes after them.", "values": {"sites": {"Mg": {"Vzz_1e21_V_per_m2": -2.53, "asymmetry": 0.58, "isotope": "25Mg", "quadrupole_coupling_size_MHz": 12.2, "highest_NQR_line_MHz": 3.45}, "V1": {"Vzz_1e21_V_per_m2": 7.22, "asymmetry": 0.2, "Vzz_axis": "towards a neighbouring O", "isotope": "51V", "quadrupole_coupling_size_MHz": 9.08, "highest_NQR_line_MHz": 1.94}, "V2": {"Vzz_1e21_V_per_m2": -3.04, "asymmetry": 0.66, "Vzz_axis": "at 84° to its shortest bond (to O)", "isotope": "51V", "quadrupole_coupling_size_MHz": 3.82, "highest_NQR_line_MHz": 0.78}, "V3": {"Vzz_1e21_V_per_m2": -4.23, "asymmetry": 0.7, "Vzz_axis": "at 23° to its shortest bond (to O)", "isotope": "51V", "quadrupole_coupling_size_MHz": 5.32, "highest_NQR_line_MHz": 1.08}, "V4": {"Vzz_1e21_V_per_m2": -2.52, "asymmetry": 0.83, "Vzz_axis": "at 31° to its shortest bond (to O)", "isotope": "51V", "quadrupole_coupling_size_MHz": 3.16, "highest_NQR_line_MHz": 0.629}, "P1": {"Vzz_1e21_V_per_m2": -1.65, "asymmetry": 0.95}, "P2": {"Vzz_1e21_V_per_m2": -1.36, "asymmetry": 0.36}, "P3": {"Vzz_1e21_V_per_m2": 2.31, "asymmetry": 0.74}, "P4": {"Vzz_1e21_V_per_m2": 1.77, "asymmetry": 0.87}, "O1": {"Vzz_1e21_V_per_m2": 0.58, "asymmetry": 0.47, "isotope": "17O", "quadrupole_coupling_size_MHz": 0.36, "highest_NQR_line_MHz": 0.104}, "O2": {"Vzz_1e21_V_per_m2": 9.79, "asymmetry": 0.44, "isotope": "17O", "quadrupole_coupling_size_MHz": 6.06, "highest_NQR_line_MHz": 1.75}, "O3": {"Vzz_1e21_V_per_m2": 9.32, "asymmetry": 0.42, "isotope": "17O", "quadrupole_coupling_size_MHz": 5.77, "highest_NQR_line_MHz": 1.68}, "O4": {"Vzz_1e21_V_per_m2": 1.61, "asymmetry": 0.27, "isotope": "17O", "quadrupole_coupling_size_MHz": 0.998, "highest_NQR_line_MHz": 0.295}, "O5": {"Vzz_1e21_V_per_m2": 0.78, "asymmetry": 0.86, "isotope": "17O", "quadrupole_coupling_size_MHz": 0.483, "highest_NQR_line_MHz": 0.131}, "O6": {"Vzz_1e21_V_per_m2": 9.35, "asymmetry": 0.42, "isotope": "17O", "quadrupole_coupling_size_MHz": 5.79, "highest_NQR_line_MHz": 1.68}, "O7": {"Vzz_1e21_V_per_m2": -1.36, "asymmetry": 0.29, "isotope": "17O", "quadrupole_coupling_size_MHz": 0.842, "highest_NQR_line_MHz": 0.249}, "O8": {"Vzz_1e21_V_per_m2": 9.99, "asymmetry": 0.33, "isotope": "17O", "quadrupole_coupling_size_MHz": 6.18, "highest_NQR_line_MHz": 1.82}, "O9": {"Vzz_1e21_V_per_m2": 9.88, "asymmetry": 0.28, "isotope": "17O", "quadrupole_coupling_size_MHz": 6.12, "highest_NQR_line_MHz": 1.81}, "O10": {"Vzz_1e21_V_per_m2": 9.26, "asymmetry": 0.31, "isotope": "17O", "quadrupole_coupling_size_MHz": 5.73, "highest_NQR_line_MHz": 1.69}, "O11": {"Vzz_1e21_V_per_m2": 8.98, "asymmetry": 0.56, "isotope": "17O", "quadrupole_coupling_size_MHz": 5.56, "highest_NQR_line_MHz": 1.58}, "O12": {"Vzz_1e21_V_per_m2": 10.2, "asymmetry": 0.31, "isotope": "17O", "quadrupole_coupling_size_MHz": 6.31, "highest_NQR_line_MHz": 1.86}, "O13": {"Vzz_1e21_V_per_m2": 9.51, "asymmetry": 0.1, "isotope": "17O", "quadrupole_coupling_size_MHz": 5.89, "highest_NQR_line_MHz": 1.76}, "O14": {"Vzz_1e21_V_per_m2": 10.2, "asymmetry": 0.08, "isotope": "17O", "quadrupole_coupling_size_MHz": 6.29, "highest_NQR_line_MHz": 1.88}, "O15": {"Vzz_1e21_V_per_m2": 9.15, "asymmetry": 0.36, "isotope": "17O", "quadrupole_coupling_size_MHz": 5.66, "highest_NQR_line_MHz": 1.66}, "O16": {"Vzz_1e21_V_per_m2": 10.7, "asymmetry": 0.16, "isotope": "17O", "quadrupole_coupling_size_MHz": 6.62, "highest_NQR_line_MHz": 1.97}, "O17": {"Vzz_1e21_V_per_m2": 9.81, "asymmetry": 0.33, "isotope": "17O", "quadrupole_coupling_size_MHz": 6.07, "highest_NQR_line_MHz": 1.78}, "O18": {"Vzz_1e21_V_per_m2": 10.0, "asymmetry": 0.08, "isotope": "17O", "quadrupole_coupling_size_MHz": 6.22, "highest_NQR_line_MHz": 1.86}, "O19": {"Vzz_1e21_V_per_m2": 10.0, "asymmetry": 0.4, "isotope": "17O", "quadrupole_coupling_size_MHz": 6.19, "highest_NQR_line_MHz": 1.8}, "O20": {"Vzz_1e21_V_per_m2": 10.1, "asymmetry": 0.11, "isotope": "17O", "quadrupole_coupling_size_MHz": 6.23, "highest_NQR_line_MHz": 1.86}}}, "structure": {"cell": {"a": 5.126, "b": 7.307, "c": 10.164, "alpha": 68.33, "beta": 78.78, "gamma": 69.69}, "sites": [["Mg", "1a", -0.0776, 0.0464, -0.0059], ["V", "1a", 0.2203, 0.5433, 0.1799], ["V", "1a", 0.2727, 0.3109, 0.9368], ["V", "1a", 0.3454, 0.0789, 0.6661], ["V", "1a", 0.8104, 0.7857, 0.4414], ["P", "1a", 0.5441, 0.858, 0.1683], ["P", "1a", 0.6922, 0.3714, 0.6622], ["P", "1a", 0.8605, 0.2553, 0.2349], ["P", "1a", 0.9611, 0.7848, 0.7329], ["O", "1a", 0.0525, 0.625, 0.3803], ["O", "1a", 0.1486, 0.8796, 0.7726], ["O", "1a", 0.0761, 0.3126, 0.2832], ["O", "1a", 0.2247, 0.1504, 0.868], ["O", "1a", 0.3118, 0.4974, 0.0292], ["O", "1a", 0.3073, 0.8091, 0.1296], ["O", "1a", 0.4473, 1.0139, 0.528], ["O", "1a", 0.4894, 0.3078, 0.608], ["O", "1a", 0.5298, 0.8176, 0.328], ["O", "1a", 0.5188, 0.0883, 0.0844], ["O", "1a", 0.6429, 0.3087, 0.8262], ["O", "1a", 0.5716, 0.3957, 0.2601], ["O", "1a", 0.6562, 0.9043, 0.7699], ["O", "1a", 0.6445, 0.6051, 0.5946], ["O", "1a", 0.841, 0.7527, 0.113], ["O", "1a", 0.8739, 0.0272, 0.3171], ["O", "1a", 0.9977, 0.8111, 0.5742], ["O", "1a", 0.9928, 0.2633, 0.6188], ["O", "1a", 0.9371, 0.2641, 0.0774], ["O", "1a", 1.0258, 0.5586, 0.8194]], "relaxed_in": "r²SCAN+U (U = 1 eV on V)", "starting_structure": "a calculated one from the Materials Project"}, "ground_state": {"method": "r²SCAN+U", "program": "dft", "energy_above_hull_meV_per_atom": 34, "magnetic_order": "ferromagnetic", "kind_of_order_is_decided_in_this_method": false}, "notes_on_the_results": {"notes": ["By Löwdin's projections, V1's d orbitals hold 3.15 electrons, and dxy + dx²−y² − (dxz + dyz)/2 − dz² is +0.42, with z along the axis of Vzz; V2's d orbitals hold 3.12 electrons, and dxy + dx²−y² − (dxz + dyz)/2 − dz² is −0.27, with z along the axis of Vzz; V3's d orbitals hold 3.11 electrons, and dxy + dx²−y² − (dxz + dyz)/2 − dz² is −0.29, with z along the axis of Vzz. These counts move charge from anions to cations, so they compare only between sites with like neighbours, and to about 0.03 electron. A positive imbalance makes Vzz more positive, but uneven p orbitals, which aren't counted, often outweigh it.", "Where the asymmetry is near 1, Vzz's sign and axis say little.", "The remaining notes are on the crystal's structure and ground state.", "The crystal's relaxation moved far from the starting structure.", "The magnetic order is undecided, since the lowest states are too close to rank with confidence.", "The electrons with a U may settle in several states, and this is the lowest that a search found in this cell."]}, "run_times": {"this_property": ["r²SCAN+U single point with electric field gradients (29 atoms, 140 k-points, spin-polarised): 2.2 min on 16 vCPUs (AMD EPYC).", "r²SCAN+U single point (29 atoms, 140 k-points, spin-polarised): 2.5 min on 16 vCPUs (AMD EPYC).", "Together these used 76 vCPU-minutes."]}}